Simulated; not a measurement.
{"formula": "ScRuRhSi", "space_group": "F-43m", "property": "Bader charges", "method": {"name": "r²SCAN, with Bader's analysis of the density", "program": "our DFT code", "known_error": "In our tests on over 100 crystals, our DFT code's and VASP's mean charges of an element differed by 0.01 e in the median, and by about 0.3 e at most, in perchlorates, where our DFT code's match a calculation with all the electrons."}, "notes": ["A Bader charge is not an oxidation state: in a salt it's usually smaller, and in an alloy it also counts how the atoms share the space.", "Our own script averages the atoms' charges, and gives any maximum of the density on a bond between two like atoms of a non-metal or metalloid to those atoms.", "Electrons between the atoms, as in an electride, count as an atom's unless the density has a maximum there."], "structure": {"cell": {"a": 6.08}, "sites": [["Sc", "4a", 0, 0, 0], ["Ru", "4c", 0.25, 0.25, 0.25], ["Rh", "4d", 0.75, 0.75, 0.75], ["Si", "4b", 0.5, 0.5, 0.5]], "relaxed_in": "r²SCAN", "starting_structure": "a calculated one from the Open Quantum Materials Database"}, "values": {"mean_charges_e": {"Sc": 1.51, "Ru": -0.81, "Rh": -0.92, "Si": 0.21}, "mean_basin_volumes_Å3": {"Sc": 8.8, "Ru": 17.3, "Rh": 17.2, "Si": 12.9}}, "ground_state": {"method": "r²SCAN", "program": "our DFT code", "energy_above_hull_meV_per_atom": 0, "magnetic_order": "none"}, "run_times": {"this_property": ["Our DFT code, r²SCAN single point with Bader charges (4 atoms, 16×16×16 k-mesh): 14 s on 4 vCPUs (AMD EPYC)."]}}